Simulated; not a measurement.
{"formula": "GdNi4P2", "space_group": "P4_2/mnm", "property": "surface energy and work function", "of": {"face": "(1 0 0)", "termination": "half a plane of Gd, with Ni at 0.60 Å beneath it as cut"}, "method": {"name": "r²SCAN on a slab", "program": "dft", "known_error": "In our r²SCAN tests on four faces of Fe and Ni, work functions were 0.25 to 1.0 eV too low, and Fe's mean surface energy matched measurement; other magnets' are untested."}, "notes": ["The slab was started in the crystal's magnetic order, and no other was tried at the face.", "The surface stress is rough: in our test on one face of a metal, it went from 0.8 to 1.9 N/m with the mesh and the thickness.", "The moments are sizes, for each element's outermost atoms, however deep those lie. Each is within a sphere whose radius is about 0.4 of its atom's shortest bond, so a change in that bond at the face changes the value by that alone.", "The cut leaves half of one plane on each side, and a face that ends in a whole plane can have very different values.", "The cut breaks 23.6 Gd–Ni (3.05 to 3.16 Å), 23.6 Ni–Ni (2.56 to 2.60 Å), 11.8 Gd–P (2.80 to 2.85 Å), 7.9 Ni–P (2.32 Å) and 3.9 Gd–Gd (3.57 Å) bonds per nm², for the two new faces together.", "The slab is bare and stoichiometric. A learned potential (PET-OMat, with Tb for Gd) chose its cut and starting positions, from which r²SCAN relaxed it. A reconstruction may have been missed, and no other thickness was tried.", "The remaining notes are on the crystal's structure and ground state.", "r²SCAN can choose the wrong magnetic order in a metal."], "values": {"surface_energy_J_per_m2": 1.86, "work_function_eV": 2.79, "tensile_surface_stress_averaged_over_directions_N_per_m": 1.2, "outer_atoms_move_out_from_slab_middle_A": {"Gd": -0.14}, "moment_within_spheres_of_topmost_atoms_μB": {"Gd": 7.04}, "their_moment_within_spheres_in_the_crystal_μB": {"Gd": 7.01}}, "structure": {"cell": {"a": 7.098, "c": 3.575}, "sites": [["Gd", "2a", 0, 0, 0], ["Ni", "8i", 0.162, 0.5847, 0], ["P", "4f", 0.2791, 0.2791, 0]], "relaxed_in": "r²SCAN", "starting_structure": "a calculated one from the Open Quantum Materials Database", "slab": {"atoms": 56, "thickness_A": 14.2, "surface_cell": {"a": 7.1, "b": 7.15, "gamma": 90.0}}}, "ground_state": {"method": "r²SCAN", "program": "dft", "energy_above_hull_meV_per_atom": 17, "magnetic_order": "antiferromagnetic"}, "notes_on_the_results": {"notes": ["Another cut of this face gives 1.96 J/m², as the mean of its two sides."]}, "run_times": {"this_property": ["The learned potential PET-OMat, first guess at the structure, which DFT may not use (14 atoms): 8 s on 4 vCPUs (AMD EPYC).", "The learned potential PET-OMat, screening and relaxations of candidate slabs, 3 runs (at most 96 atoms): from 53 s (1 face) to 3.8 min (11 faces) on 16 vCPUs, summing to 6.1 min.", "r²SCAN relaxation in a fixed cell, 4 runs (spin-polarised, cell with vacuum, 5 steps): from 2.3 min (28 atoms, 66 k-points) to 4.7 min (70 atoms, 20 k-points) on 16 vCPUs, summing to 13 min.", "r²SCAN single point, 8 runs (spin-polarised): from 68 s (14 atoms, 1,248 k-points) to 5.3 min (70 atoms, 42 k-points, cell with vacuum) on 16 vCPUs (AMD EPYC), summing to 20 min.", "Together these used 11 vCPU-hours.", "These runs were for 4 cuts of its faces together."]}}